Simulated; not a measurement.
{"formula": "SnGeO4", "space_group": "I4_1md", "property": "shifts of the vibrations at Γ with pressure", "method": {"name": "harmonic modes at Γ, from force constants by perturbation theory in r²SCAN, in cells with 2% less and more volume, with the shape and atoms relaxed", "program": "The DFT code, with our own scripts for the modes and their slopes", "known_error": "In our tests on 14 insulators without moments, half of 62 measured slopes, all under 10 cm⁻¹ per GPa, were met within 0.4, and nine in ten within 1.1."}, "notes": ["A Grüneisen parameter is −d ln ν/d ln V, and a slope is that times the frequency over the bulk modulus, both at zero pressure and 0 K.", "In our tests, two codes' Grüneisen parameters differed by up to 0.15 for lines above 170 cm⁻¹, and mostly by up to 0.4 for those from 90 to 150, and none under 90 was compared. For a line near 90 cm⁻¹ that pressure softens fast, they were −5.9 and −4.4.", "Polar modes are taken at their transverse frequencies.", "The values leave out spin–orbit coupling.", "The remaining notes are on the crystal's structure and ground state.", "The gap of an oxide of Zn, Cd, In or tetravalent Sn in r²SCAN is often half the real one."], "structure": {"cell": {"a": 6.506, "c": 6.074}, "sites": [["Sn", "4a", 0, 0, 0], ["Ge", "4a", 0, 0, 0.497], ["O", "8b", 0, 0.1902, 0.2671], ["O", "8b", 0, 0.1944, 0.7327]], "relaxed_in": "r²SCAN", "starting_structure": "a calculated one from the Alexandria database"}, "values": {"highest_mode_slope_cm-1_per_GPa": 6.0, "highest_mode_gruneisen_parameter": 1.53, "least_gruneisen_parameter_of_modes_from_50_cm-1": -4.3, "modes": [{"frequency_cm-1": 131, "symmetry": "E", "allowed_in": "Raman and infrared", "gruneisen_parameter": -0.8, "slope_cm-1_per_GPa": -0.5, "kinetic_energy_and_motion": "Sn 52%, Ge 27%, O 21%"}, {"frequency_cm-1": 135, "symmetry": "B2", "allowed_in": "Raman", "gruneisen_parameter": -4.3, "slope_cm-1_per_GPa": -2.7, "kinetic_energy_and_motion": "O 100%"}, {"frequency_cm-1": 173, "symmetry": "B1", "allowed_in": "Raman", "gruneisen_parameter": 0.48, "slope_cm-1_per_GPa": 0.4, "kinetic_energy_and_motion": "Sn 65%, Ge 27%"}, {"frequency_cm-1": 193, "symmetry": "E", "allowed_in": "Raman and infrared", "gruneisen_parameter": 6.31, "slope_cm-1_per_GPa": 5.8, "kinetic_energy_and_motion": "Ge 77%, Sn 18%"}, {"frequency_cm-1": 256, "symmetry": "E", "allowed_in": "Raman and infrared", "gruneisen_parameter": 1.33, "slope_cm-1_per_GPa": 1.6, "kinetic_energy_and_motion": "O 68%, Sn 30%"}, {"frequency_cm-1": 272, "symmetry": "A2", "allowed_in": "neither Raman nor infrared", "gruneisen_parameter": 0.08, "slope_cm-1_per_GPa": 0.1, "kinetic_energy_and_motion": "O 100%"}, {"frequency_cm-1": 286, "symmetry": "B2", "allowed_in": "Raman", "gruneisen_parameter": 0.3, "slope_cm-1_per_GPa": 0.4, "kinetic_energy_and_motion": "O 100%"}, {"frequency_cm-1": 286, "symmetry": "E", "allowed_in": "Raman and infrared", "gruneisen_parameter": 0.28, "slope_cm-1_per_GPa": 0.4, "kinetic_energy_and_motion": "O 76%, Sn 23%"}, {"frequency_cm-1": 313, "symmetry": "E", "allowed_in": "Raman and infrared", "gruneisen_parameter": 1.21, "slope_cm-1_per_GPa": 1.8, "kinetic_energy_and_motion": "Ge 54%, O 26%, Sn 20%"}, {"frequency_cm-1": 366, "symmetry": "A1", "allowed_in": "Raman and infrared", "gruneisen_parameter": 0.65, "slope_cm-1_per_GPa": 1.1, "kinetic_energy_and_motion": "Ge 47%, Sn 47%"}, {"frequency_cm-1": 371, "symmetry": "B1", "allowed_in": "Raman", "gruneisen_parameter": 0.63, "slope_cm-1_per_GPa": 1.1, "kinetic_energy_and_motion": "Ge 68%, Sn 30%"}, {"frequency_cm-1": 416, "symmetry": "A2", "allowed_in": "neither Raman nor infrared", "gruneisen_parameter": 0.84, "slope_cm-1_per_GPa": 1.7, "kinetic_energy_and_motion": "O 100%"}, {"frequency_cm-1": 466, "symmetry": "A1", "allowed_in": "Raman and infrared", "gruneisen_parameter": 1.24, "slope_cm-1_per_GPa": 2.7, "kinetic_energy_and_motion": "O 76%, Ge 21%; stretches Ge–O"}, {"frequency_cm-1": 467, "symmetry": "E", "allowed_in": "Raman and infrared", "gruneisen_parameter": 1.56, "slope_cm-1_per_GPa": 3.5, "kinetic_energy_and_motion": "O 96%; stretches Ge–O"}, {"frequency_cm-1": 532, "symmetry": "E", "allowed_in": "Raman and infrared", "gruneisen_parameter": 1.64, "slope_cm-1_per_GPa": 4.1, "kinetic_energy_and_motion": "O 94%; stretches Ge–O"}, {"frequency_cm-1": 539, "symmetry": "A1", "allowed_in": "Raman and infrared", "gruneisen_parameter": 1.01, "slope_cm-1_per_GPa": 2.6, "kinetic_energy_and_motion": "O 94%; stretches Ge–O"}, {"frequency_cm-1": 566, "symmetry": "B1", "allowed_in": "Raman", "gruneisen_parameter": 1.11, "slope_cm-1_per_GPa": 3.0, "kinetic_energy_and_motion": "O 97%; stretches Ge–O"}, {"frequency_cm-1": 594, "symmetry": "B1", "allowed_in": "Raman", "gruneisen_parameter": 1.23, "slope_cm-1_per_GPa": 3.5, "kinetic_energy_and_motion": "O 94%; stretches Ge–O"}, {"frequency_cm-1": 619, "symmetry": "E", "allowed_in": "Raman and infrared", "gruneisen_parameter": 1.24, "slope_cm-1_per_GPa": 3.6, "kinetic_energy_and_motion": "O 97%; stretches Ge–O"}, {"frequency_cm-1": 658, "symmetry": "A1", "allowed_in": "Raman and infrared", "gruneisen_parameter": 1.26, "slope_cm-1_per_GPa": 3.9, "kinetic_energy_and_motion": "O 100%"}, {"frequency_cm-1": 661, "symmetry": "E", "allowed_in": "Raman and infrared", "gruneisen_parameter": 1.97, "slope_cm-1_per_GPa": 6.2, "kinetic_energy_and_motion": "O 93%"}, {"frequency_cm-1": 717, "symmetry": "B1", "allowed_in": "Raman", "gruneisen_parameter": 1.45, "slope_cm-1_per_GPa": 5.0, "kinetic_energy_and_motion": "O 99%; stretches Ge–O"}, {"frequency_cm-1": 783, "symmetry": "A1", "allowed_in": "Raman and infrared", "gruneisen_parameter": 1.58, "slope_cm-1_per_GPa": 5.9, "kinetic_energy_and_motion": "O 99%; stretches Ge–O"}, {"frequency_cm-1": 831, "symmetry": "B1", "allowed_in": "Raman", "gruneisen_parameter": 1.53, "slope_cm-1_per_GPa": 6.0, "kinetic_energy_and_motion": "O 100%"}], "bulk_modulus_GPa": 211, "percent_change_of_axes_for_1_percent_of_volume": {"a": 0.43, "c": 0.14}}, "ground_state": {"method": "r²SCAN", "program": "dft", "energy_above_hull_meV_per_atom": 50, "magnetic_order": "none"}, "notes_on_the_results": {"notes": ["A separate calculation of its harmonic spectrum, by frozen waves, found no imaginary mode at its own wavevectors."]}, "run_times": {"this_property": ["r²SCAN relaxation in a fixed cell, 5 runs (12 atoms, 7×7×7 k-mesh): from 6 s (1 step) to 13 s (5 steps) on 16 vCPUs (AMD EPYC), summing to 47 s.", "r²SCAN DFPT Γ-point phonons with their ground state, 3 runs (12 atoms, 5×5×5 k-mesh): 18 to 20 s each on 16 vCPUs (AMD EPYC), summing to 58 s.", "Together these used 28 vCPU-minutes."]}}